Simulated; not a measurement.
{"formula": "C16H22Br2N2", "space_group": "P-1", "property": "band gap", "method": {"name": "HSE06, without phonons or spin–orbit coupling, but for the values that name the coupling", "program": "dft", "known_error": ""}, "notes": ["HSE06's band edges were sought on its k-mesh, at points where the ground state's bands lie at or near their edges, and where its own levels pointed to a narrower gap. So a place that symmetry doesn't fix is usually taken from those bands, and is only rough.", "Coordinates of k are in the reciprocal axes of the conventional cell."], "structure": {"cell": {"a": 7.348, "b": 7.644, "c": 8.182, "alpha": 94.82, "beta": 115.85, "gamma": 103.79}, "sites": [["C", "2i", 0.0181, 0.2728, 0.0423], ["C", "2i", 0.0442, 0.5627, 0.4493], ["C", "2i", 0.0604, 0.078, 0.2626], ["C", "2i", 0.07, 0.8488, 0.8757], ["C", "2i", 0.2329, 0.318, 0.0982], ["C", "2i", 0.2735, 0.1254, 0.3126], ["C", "2i", 0.2805, 0.5933, 0.5144], ["C", "2i", 0.4147, 0.7116, 0.7105], ["H", "2i", 0.0048, 1.0176, 0.6719], ["H", "2i", 0.0141, 0.6953, 0.4656], ["H", "2i", 0.043, 0.497, 0.7002], ["H", "2i", 0.0823, 0.6708, 0.0673], ["H", "2i", 0.2397, 0.8877, 0.9222], ["H", "2i", 0.3136, 0.4117, 0.0419], ["H", "2i", 0.3126, 0.4606, 0.5138], ["H", "2i", 0.3275, 0.6603, 0.4195], ["H", "2i", 0.3839, 0.0735, 0.4184], ["H", "2i", 0.3896, 0.6431, 0.8137], ["H", "2i", 0.3826, 0.8439, 0.7194], ["N", "2i", 0.3556, 0.2429, 0.2308], ["Br", "2i", 0.4409, 0.2128, 0.785]], "relaxed_in": "r²SCAN+rVV10", "starting_structure": "a measured one from the Crystallography Open Database"}, "values": {"band_gap_eV": 3.44, "gap_type": "indirect", "valence_top_at": "zone-boundary point k = (−0.5, 0.5, 0.5)", "conduction_bottom_at": "zone-boundary point k = (0, 0.5, −0.5)", "least_direct_gap_eV": 3.51, "least_direct_gap_at": "near k = (0.07, 0.34, −0.6)", "band_gap_with_spin_orbit_eV": 3.37}, "ground_state": {"method": "r²SCAN+rVV10", "program": "dft", "energy_above_hull_meV_per_atom": 158, "band_gap_eV": 2.6, "magnetic_order": "none"}, "notes_on_the_results": {"notes": ["The gap with spin–orbit coupling is HSE06's, less the 0.07 eV that the coupling takes from the gap in r²SCAN on this structure.", "The remaining notes are on the crystal's structure and ground state.", "Its volume ends 6% smaller than in the measured structure from which it began. The calculation leaves out thermal and zero-point expansion."]}, "run_times": {"this_property": ["HSE06 single point with band energies (42 atoms, 3×3×3 k-mesh, bands at 8 k-points): 26 s on 16 vCPUs (AMD EPYC).", "r²SCAN single point, 2 runs (42 atoms): 6 s (3×3×3 k-mesh) and 11 s (100 k-points) on 16 vCPUs (AMD EPYC).", "r²SCAN single point with band energies, 3 runs (42 atoms, 3×3×3 k-mesh): from 10 s (bands at 30 k-points) to 15 s (bands at 125 k-points) on 16 vCPUs (AMD EPYC), summing to 36 s.", "r²SCAN+SOC single point with band energies (42 atoms, 3×3×3 k-mesh, with a search for the band edges over many further k-points): 16 s on 16 vCPUs (AMD EPYC).", "Together these used 25 vCPU-minutes.", "Of these, the runs added for a study of the band edges with spin–orbit coupling (methods run: r²SCAN, r²SCAN+SOC) used 18 vCPU-minutes.", "A calculation may also rest on runs that weren't added for it."]}}